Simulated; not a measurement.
{"material": "amorphous Dy₀.₇Ga₀.₃O₁.₅ on 4H-SiC", "family": "amorphous insulators on GaN and silicon carbide", "design": {"channel": "4H-SiC", "host": "Dy", "guest": "Ga", "share": 0.3, "nitrogen": 0}, "what": "one periodic stack of amorphous Dy₀.₇Ga₀.₃O₁.₅ and 4H-SiC(0001), with two interfaces", "formula": "Dy28Ga12C120H24O72Si120", "method": "Quenched from the melt with the learned potential PET-MAD, and partly relaxed in r²SCAN (our DFT code) with the channel's inner planes held. The barriers use this stack's line-up, HSE06 edges for the channel, and dielectric-dependent PBE0 edges for the vibrating glass. The channel is two mirrored halves, whose backs are capped with hydrogen and face each other across a gap.", "check_against_measurements": {"summary": "Barriers for holes were compared with 18 photoemission values from three groups, mostly of simple oxides on GaN. A change of insulator within one group's values was 0.63 eV off, against 1.03 eV for predicting no change, but among the metal oxides alone it was hardly better than predicting no change. Barriers for electrons failed the same check (1.6 eV off, no better than no change), and oxynitrides, the interface's own dipole and the other properties are unchecked.", "properties": {"barrier for holes": {"bar": "missed, with an error in a change of 0.63 eV, where 0.5 was allowed and predicting no change gives 1.03", "least_change_taken_as_resolved": "0.65 eV"}}, "failed": {"barrier for electrons": "an error in a change of 1.63 eV, against a bar of 0.50 and 1.60 for predicting no change"}}, "known_limit": "Against 12 measured cases on GaN and SiC, ten of this method's conduction edges were within about 0.8 eV, as often high as low. MgO's was about 3 eV too low, and that of an oxide of Al and Ti 1.5 eV too high. So a change in the barrier for electrons between insulators was no better than predicting none. Where our DFT code holds a lanthanide's 4f shell in the core, it uses pslibrary's PAW files with an added f projector. That projector was set by agreement with VASP, so a repeat in VASP isn't wholly independent.", "caveats": ["The learned potential treated Dy as Y. DFT has Dy with its 4f shell in the core, so the edges leave out any 4f levels.", "By our own rule, a cell is partly crystallised if its cations' strongest Bragg peak is over half a perfect crystal's. Glassy ones have 0.15 to 0.4 of it, and some lie between.", "The hybrid's gaps of these glasses can miss those of real films by about 2 eV either way. Silica's is 9.9 eV against a measured 8.9 (Afanas'ev and Stesmans, 2000), and MgO's barriers on GaN are 2.3 eV for holes and 0.1 for electrons, against a measured 1.2 and 2.8 (Supardan and colleagues, 2019)."], "quench_ps": 13.8, "partly_crystallised": false, "strongest_bragg_peak_of_the_cations": 0.391, "barriers_ev": {"electrons": 0.264, "holes": 2.071}, "r2scan_gap_at_one_k_point_ev": 2.033, "largest_force_left_ev_angstrom": 0.073, "structure_from_learned_potential": {"lattice_angstrom": [[9.228, 5.328, 0.0], [-9.228, 5.328, 0.0], [0.0, 0.0, 45.872]], "sites_fractional": [["Si", 0.9946, 0.4965, 0.5971], ["Si", 0.1603, 0.8256, 0.6], ["Si", 0.0068, 0.0056, 0.5978], ["Si", 0.1687, 0.3455, 0.5967], ["Si", 0.3406, 0.6742, 0.595], ["Si", 0.3389, 0.1681, 0.597], ["Si", 0.5026, 0.5064, 0.5977], ["Si", 0.6698, 0.8372, 0.5952], ["Si", 0.5007, 0.0025, 0.5991], ["Si", 0.6689, 0.3379, 0.5975], ["Si", 0.8332, 0.6683, 0.5991], ["Si", 0.8355, 0.1645, 0.5976], ["C", 0.166, 0.6646, 0.5843], ["C", 0.3304, 0.9963, 0.5852], ["C", 0.1726, 0.1745, 0.5848], ["C", 0.3377, 0.5054, 0.5829], ["C", 0.5047, 0.8411, 0.5826], ["C", 0.5019, 0.3374, 0.5842], ["C", 0.6689, 0.6685, 0.5836], ["C", 0.8387, 0.002, 0.5833], ["C", 0.6681, 0.1685, 0.5848], ["C", 0.8333, 0.5036, 0.5836], ["C", 0.0006, 0.8346, 0.585], ["C", 0.998, 0.333, 0.5832], ["Si", 0.1661, 0.6664, 0.5428], ["Si", 0.3323, 0.9986, 0.5432], ["Si", 0.1677, 0.168, 0.5429], ["Si", 0.3342, 0.5006, 0.5421], ["Si", 0.5008, 0.8353, 0.542], ["Si", 0.5004, 0.3343, 0.5427], ["Si", 0.6672, 0.6665, 0.5425], ["Si", 0.8345, 0.0005, 0.5423], ["Si", 0.6668, 0.1668, 0.5431], ["Si", 0.8332, 0.5008, 0.5426], ["Si", 1.0, 0.8333, 0.5432], ["Si", 0.9993, 0.3331, 0.5423], ["C", 0.1667, 0.5, 0.5289], ["C", 0.3333, 0.8333, 0.5289], ["C", 0.1667, 1.0, 0.5289], ["C", 0.3333, 0.3333, 0.5289], ["C", 0.5, 0.6667, 0.5289], ["C", 0.5, 0.1667, 0.5289], ["C", 0.6667, 0.5, 0.5289], ["C", 0.8333, 0.8333, 0.5289], ["C", 0.6667, 1.0, 0.5289], ["C", 0.8333, 0.3333, 0.5289], ["C", 0.0, 0.6667, 0.5289], ["C", 0.0, 0.1667, 0.5289], ["Si", 0.1667, 0.5, 0.4876], ["Si", 0.3333, 0.8333, 0.4876], ["Si", 0.1667, 1.0, 0.4876], ["Si", 0.3333, 0.3333, 0.4876], ["Si", 0.5, 0.6667, 0.4876], ["Si", 0.5, 0.1667, 0.4876], ["Si", 0.6667, 0.5, 0.4876], ["Si", 0.8333, 0.8333, 0.4876], ["Si", 0.6667, 1.0, 0.4876], ["Si", 0.8333, 0.3333, 0.4876], ["Si", 0.0, 0.6667, 0.4876], ["Si", 0.0, 0.1667, 0.4876], ["C", 0.1667, 0.6667, 0.4739], ["C", 0.3333, 0.0, 0.4739], ["C", 0.1667, 0.1667, 0.4739], ["C", 0.3333, 0.5, 0.4739], ["C", 0.5, 0.8333, 0.4739], ["C", 0.5, 0.3333, 0.4739], ["C", 0.6667, 0.6667, 0.4739], ["C", 0.8333, 0.0, 0.4739], ["C", 0.6667, 0.1667, 0.4739], ["C", 0.8333, 0.5, 0.4739], ["C", 0.0, 0.8333, 0.4739], ["C", 0.0, 0.3333, 0.4739], ["Si", 0.1667, 0.6667, 0.4327], ["Si", 0.3333, 0.0, 0.4327], ["Si", 0.1667, 0.1667, 0.4327], ["Si", 0.3333, 0.5, 0.4327], ["Si", 0.5, 0.8333, 0.4327], ["Si", 0.5, 0.3333, 0.4327], ["Si", 0.6667, 0.6667, 0.4327], ["Si", 0.8333, 0.0, 0.4327], ["Si", 0.6667, 0.1667, 0.4327], ["Si", 0.8333, 0.5, 0.4327], ["Si", 0.0, 0.8333, 0.4327], ["Si", 0.0, 0.3333, 0.4327], ["C", 1.0, 0.5, 0.4191], ["C", 0.1667, 0.8333, 0.4191], ["C", 0.0, 0.0, 0.4191], ["C", 0.1667, 0.3333, 0.4191], ["C", 0.3333, 0.6667, 0.4191], ["C", 0.3333, 0.1667, 0.4191], ["C", 0.5, 0.5, 0.4191], ["C", 0.6667, 0.8333, 0.4191], ["C", 0.5, 1.0, 0.4191], ["C", 0.6667, 0.3333, 0.4191], ["C", 0.8333, 0.6667, 0.4191], ["C", 0.8333, 0.1667, 0.4191], ["Si", 1.0, 0.5, 0.3779], ["Si", 0.1667, 0.8333, 0.3779], ["Si", 0.0, 0.0, 0.3779], ["Si", 0.1667, 0.3333, 0.3779], ["Si", 0.3333, 0.6667, 0.3779], ["Si", 0.3333, 0.1667, 0.3779], ["Si", 0.5, 0.5, 0.3779], ["Si", 0.6667, 0.8333, 0.3779], ["Si", 0.5, 1.0, 0.3779], ["Si", 0.6667, 0.3333, 0.3779], ["Si", 0.8333, 0.6667, 0.3779], ["Si", 0.8333, 0.1667, 0.3779], ["C", 0.1667, 0.6667, 0.3641], ["C", 0.3333, 0.0, 0.3641], ["C", 0.1667, 0.1667, 0.3641], ["C", 0.3333, 0.5, 0.3641], ["C", 0.5, 0.8333, 0.3641], ["C", 0.5, 0.3333, 0.3641], ["C", 0.6667, 0.6667, 0.3641], ["C", 0.8333, 0.0, 0.3641], ["C", 0.6667, 0.1667, 0.3641], ["C", 0.8333, 0.5, 0.3641], ["C", 0.0, 0.8333, 0.3641], ["C", 0.0, 0.3333, 0.3641], ["H", 0.1667, 0.6667, 0.3408], ["H", 0.3333, 0.0, 0.3408], ["H", 0.1667, 0.1667, 0.3408], ["H", 0.3333, 0.5, 0.3408], ["H", 0.5, 0.8333, 0.3408], ["H", 0.5, 0.3333, 0.3408], ["H", 0.6667, 0.6667, 0.3408], ["H", 0.8333, 0.0, 0.3408], ["H", 0.6667, 0.1667, 0.3408], ["H", 0.8333, 0.5, 0.3408], ["H", 0.0, 0.8333, 0.3408], ["H", 0.0, 0.3333, 0.3408], ["Si", 0.9975, 0.5043, 0.9982], ["Si", 0.1619, 0.8324, 0.9985], ["Si", 0.9977, 0.0001, 0.9992], ["Si", 0.1665, 0.3361, 0.001], ["Si", 0.3303, 0.6643, 0.9983], ["Si", 0.3266, 0.1692, 0.9986], ["Si", 0.4991, 0.5012, 0.999], ["Si", 0.6645, 0.8413, 0.9981], ["Si", 0.4917, 0.9959, 0.0003], ["Si", 0.6692, 0.3328, 0.9998], ["Si", 0.8271, 0.6669, 0.9985], ["Si", 0.8337, 0.1683, 0.0087], ["C", 0.1658, 0.6676, 0.0127], ["C", 0.3283, 0.0016, 0.0129], ["C", 0.1623, 0.1665, 0.014], ["C", 0.3342, 0.5017, 0.0138], ["C", 0.4964, 0.8326, 0.013], ["C", 0.4996, 0.3335, 0.0123], ["C", 0.6635, 0.6714, 0.0125], ["C", 0.8324, 0.0003, 0.0142], ["C", 0.663, 0.1634, 0.014], ["C", 0.8313, 0.5021, 0.0133], ["C", 0.9959, 0.8324, 0.0127], ["C", 0.9984, 0.3378, 0.0139], ["Si", 0.1667, 0.6673, 0.0541], ["Si", 0.3317, 0.9999, 0.0544], ["Si", 0.1664, 0.1662, 0.0548], ["Si", 0.3344, 0.5008, 0.0547], ["Si", 0.4988, 0.8322, 0.0544], ["Si", 0.4998, 0.3337, 0.0542], ["Si", 0.6658, 0.6675, 0.0541], ["Si", 0.8332, 0.999, 0.0558], ["Si", 0.6654, 0.1661, 0.0559], ["Si", 0.8333, 0.5014, 0.0544], ["Si", 0.9996, 0.8329, 0.0542], ["Si", 0.0005, 0.3352, 0.0557], ["C", 0.1667, 0.5, 0.0685], ["C", 0.3333, 0.8333, 0.0685], ["C", 0.1667, 1.0, 0.0685], ["C", 0.3333, 0.3333, 0.0685], ["C", 0.5, 0.6667, 0.0685], ["C", 0.5, 0.1667, 0.0685], ["C", 0.6667, 0.5, 0.0685], ["C", 0.8333, 0.8333, 0.0685], ["C", 0.6667, 1.0, 0.0685], ["C", 0.8333, 0.3333, 0.0685], ["C", 0.0, 0.6667, 0.0685], ["C", 0.0, 0.1667, 0.0685], ["Si", 0.1667, 0.5, 0.1098], ["Si", 0.3333, 0.8333, 0.1098], ["Si", 0.1667, 1.0, 0.1098], ["Si", 0.3333, 0.3333, 0.1098], ["Si", 0.5, 0.6667, 0.1098], ["Si", 0.5, 0.1667, 0.1098], ["Si", 0.6667, 0.5, 0.1098], ["Si", 0.8333, 0.8333, 0.1098], ["Si", 0.6667, 1.0, 0.1098], ["Si", 0.8333, 0.3333, 0.1098], ["Si", 0.0, 0.6667, 0.1098], ["Si", 0.0, 0.1667, 0.1098], ["C", 0.1667, 0.6667, 0.1235], ["C", 0.3333, 0.0, 0.1235], ["C", 0.1667, 0.1667, 0.1235], ["C", 0.3333, 0.5, 0.1235], ["C", 0.5, 0.8333, 0.1235], ["C", 0.5, 0.3333, 0.1235], ["C", 0.6667, 0.6667, 0.1235], ["C", 0.8333, 0.0, 0.1235], ["C", 0.6667, 0.1667, 0.1235], ["C", 0.8333, 0.5, 0.1235], ["C", 0.0, 0.8333, 0.1235], ["C", 0.0, 0.3333, 0.1235], ["Si", 0.1667, 0.6667, 0.1647], ["Si", 0.3333, 0.0, 0.1647], ["Si", 0.1667, 0.1667, 0.1647], ["Si", 0.3333, 0.5, 0.1647], ["Si", 0.5, 0.8333, 0.1647], ["Si", 0.5, 0.3333, 0.1647], ["Si", 0.6667, 0.6667, 0.1647], ["Si", 0.8333, 0.0, 0.1647], ["Si", 0.6667, 0.1667, 0.1647], ["Si", 0.8333, 0.5, 0.1647], ["Si", 0.0, 0.8333, 0.1647], ["Si", 0.0, 0.3333, 0.1647], ["C", 1.0, 0.5, 0.1783], ["C", 0.1667, 0.8333, 0.1783], ["C", 0.0, 0.0, 0.1783], ["C", 0.1667, 0.3333, 0.1783], ["C", 0.3333, 0.6667, 0.1783], ["C", 0.3333, 0.1667, 0.1783], ["C", 0.5, 0.5, 0.1783], ["C", 0.6667, 0.8333, 0.1783], ["C", 0.5, 1.0, 0.1783], ["C", 0.6667, 0.3333, 0.1783], ["C", 0.8333, 0.6667, 0.1783], ["C", 0.8333, 0.1667, 0.1783], ["Si", 1.0, 0.5, 0.2196], ["Si", 0.1667, 0.8333, 0.2196], ["Si", 0.0, 0.0, 0.2196], ["Si", 0.1667, 0.3333, 0.2196], ["Si", 0.3333, 0.6667, 0.2196], ["Si", 0.3333, 0.1667, 0.2196], ["Si", 0.5, 0.5, 0.2196], ["Si", 0.6667, 0.8333, 0.2196], ["Si", 0.5, 1.0, 0.2196], ["Si", 0.6667, 0.3333, 0.2196], ["Si", 0.8333, 0.6667, 0.2196], ["Si", 0.8333, 0.1667, 0.2196], ["C", 0.1667, 0.6667, 0.2333], ["C", 0.3333, 0.0, 0.2333], ["C", 0.1667, 0.1667, 0.2333], ["C", 0.3333, 0.5, 0.2333], ["C", 0.5, 0.8333, 0.2333], ["C", 0.5, 0.3333, 0.2333], ["C", 0.6667, 0.6667, 0.2333], ["C", 0.8333, 0.0, 0.2333], ["C", 0.6667, 0.1667, 0.2333], ["C", 0.8333, 0.5, 0.2333], ["C", 0.0, 0.8333, 0.2333], ["C", 0.0, 0.3333, 0.2333], ["H", 0.1667, 0.6667, 0.2566], ["H", 0.3333, 0.0, 0.2566], ["H", 0.1667, 0.1667, 0.2566], ["H", 0.3333, 0.5, 0.2566], ["H", 0.5, 0.8333, 0.2566], ["H", 0.5, 0.3333, 0.2566], ["H", 0.6667, 0.6667, 0.2566], ["H", 0.8333, 0.0, 0.2566], ["H", 0.6667, 0.1667, 0.2566], ["H", 0.8333, 0.5, 0.2566], ["H", 0.0, 0.8333, 0.2566], ["H", 0.0, 0.3333, 0.2566], ["Dy", 0.7501, 0.0893, 0.8506], ["O", 0.8273, 0.6636, 0.6352], ["O", 0.5735, 0.5499, 0.7239], ["O", 0.1394, 0.7933, 0.6357], ["O", 0.2669, 0.0283, 0.8117], ["Dy", 0.8425, 0.9709, 0.664], ["Dy", 0.0698, 0.6542, 0.9277], ["O", 0.8099, 0.662, 0.9629], ["O", 0.041, 0.513, 0.8873], ["O", 0.9161, 0.2249, 0.9277], ["O", 0.2834, 0.8319, 0.9064], ["O", 0.7667, 0.2924, 0.8728], ["Dy", 0.2264, 0.1145, 0.7726], ["O", 0.5033, 0.0042, 0.8466], ["O", 0.7378, 0.525, 0.7702], ["Ga", 0.8684, 0.7964, 0.8261], ["Ga", 0.9659, 0.5209, 0.7135], ["O", 0.8466, 0.3264, 0.7392], ["O", 0.9732, 0.984, 0.9049], ["O", 0.5108, 0.6072, 0.7871], ["O", 0.5475, 0.1779, 0.918], ["O", 0.9391, 0.8327, 0.6871], ["Ga", 0.4019, 0.5682, 0.9388], ["Ga", 0.5537, 0.4917, 0.7619], ["O", 0.5798, 0.2992, 0.8285], ["Dy", 0.1771, 0.5859, 0.6602], ["O", 0.2851, 0.7782, 0.7797], ["O", 0.286, 0.0134, 0.6883], ["O", 0.0991, 0.4362, 0.7966], ["O", 0.3618, 0.6898, 0.6302], ["O", 0.3877, 0.349, 0.6864], ["Dy", 0.6521, 0.4467, 0.9332], ["Dy", 0.2991, 0.5802, 0.7766], ["Dy", 0.8126, 0.2963, 0.6626], ["O", 0.6499, 0.7818, 0.6834], ["Dy", 0.5143, 0.4625, 0.8231], ["O", 0.0395, 0.152, 0.7647], ["Dy", 0.1863, 0.7942, 0.8238], ["O", 0.8517, 0.6167, 0.9094], ["O", 0.8392, 0.1525, 0.6334], ["Dy", 0.7972, 0.8165, 0.9301], ["O", 0.0151, 0.6257, 0.748], ["Dy", 0.2672, 0.8478, 0.7355], ["O", 0.6606, 0.9868, 0.8939], ["O", 0.243, 0.4525, 0.7357], ["Dy", 0.512, 0.1905, 0.8723], ["O", 0.0247, 0.8327, 0.8498], ["O", 0.759, 0.879, 0.7438], ["Dy", 0.6135, 0.4533, 0.6696], ["Dy", 0.2126, 0.2312, 0.657], ["Dy", 0.6145, 0.1513, 0.7261], ["O", 0.4892, 0.9976, 0.9649], ["Dy", 0.8388, 0.0058, 0.7842], ["O", 0.8326, 0.5194, 0.6862], ["Dy", 0.4416, 0.8028, 0.8829], ["O", 0.9199, 0.8418, 0.7878], ["O", 0.7726, 0.0884, 0.6989], ["O", 0.6836, 0.3183, 0.9651], ["O", 0.3522, 0.1706, 0.6333], ["O", 0.1658, 0.3452, 0.9667], ["Dy", 0.0134, 0.2559, 0.726], ["O", 0.5378, 0.6896, 0.9119], ["Dy", 0.1094, 0.1876, 0.9344], ["Ga", 0.1107, 0.9829, 0.7009], ["Dy", 0.5047, 0.1048, 0.8027], ["O", 0.668, 0.8381, 0.6307], ["Dy", 0.8995, 0.4523, 0.7833], ["O", 0.856, 0.9659, 0.8331], ["Ga", 0.4271, 0.0875, 0.6604], ["O", 0.0224, 0.0224, 0.6334], ["O", 0.6814, 0.8775, 0.963], ["O", 0.0171, 0.4029, 0.69], ["Ga", 0.388, 0.4912, 0.7095], ["O", 0.062, 0.1262, 0.6934], ["O", 0.9976, 0.5093, 0.9633], ["O", 0.4984, 0.0063, 0.635], ["O", 0.1718, 0.3727, 0.632], ["O", 0.3206, 0.411, 0.8489], ["O", 0.723, 0.6281, 0.8392], ["O", 0.307, 0.1685, 0.963], ["Ga", 0.5118, 0.6926, 0.6533], ["O", 0.5623, 0.4178, 0.8859], ["Ga", 0.6474, 0.8858, 0.7148], ["O", 0.1609, 0.8338, 0.9627], ["Dy", 0.6837, 0.0938, 0.936], ["O", 0.5027, 0.4999, 0.9625], ["O", 0.2971, 0.6903, 0.8446], ["Dy", 0.8348, 0.5343, 0.8643], ["O", 0.5853, 0.2241, 0.6836], ["O", 0.7289, 0.1287, 0.7998], ["O", 0.2803, 0.4122, 0.9144], ["O", 0.5084, 0.5238, 0.634], ["O", 0.9784, 0.4816, 0.6327], ["Dy", 0.3342, 0.0152, 0.9358], ["Dy", 0.0679, 0.0508, 0.8641], ["O", 0.2836, 0.1647, 0.8879], ["Ga", 0.3694, 0.3725, 0.8851], ["O", 0.4264, 0.0863, 0.7551], ["Dy", 0.8676, 0.7387, 0.7457], ["O", 0.3674, 0.6042, 0.6822], ["O", 0.9935, 0.2331, 0.8646], ["O", 0.1127, 0.9332, 0.7391], ["O", 0.494, 0.9086, 0.7228], ["O", 0.6685, 0.3444, 0.6331], ["O", 0.3314, 0.6575, 0.9626], ["Dy", 0.1343, 0.4634, 0.8443], ["O", 0.9828, 0.9977, 0.9639], ["Ga", 0.9327, 0.3174, 0.894], ["Ga", 0.9758, 0.7116, 0.6635], ["O", 0.9798, 0.5673, 0.8259], ["O", 0.412, 0.3272, 0.78], ["O", 0.112, 0.6969, 0.6924]]}, "structure_after_r2scan": {"lattice_angstrom": [[9.228, 5.328, 0.0], [-9.228, 5.328, 0.0], [0.0, 0.0, 45.872]], "sites_fractional": [["Si", 0.9966, 0.4957, 0.5972], ["Si", 0.163, 0.8254, 0.5997], ["Si", 0.008, 0.0034, 0.5978], ["Si", 0.1698, 0.343, 0.5969], ["Si", 0.3428, 0.6727, 0.5955], ["Si", 0.3405, 0.1653, 0.5974], ["Si", 0.504, 0.5033, 0.5975], ["Si", 0.6703, 0.8353, 0.596], ["Si", 0.5027, 0.0013, 0.5991], ["Si", 0.6703, 0.3365, 0.5978], ["Si", 0.8347, 0.6674, 0.599], ["Si", 0.837, 0.1618, 0.5979], ["C", 0.1682, 0.6636, 0.5845], ["C", 0.3323, 0.9952, 0.5851], ["C", 0.1741, 0.1728, 0.585], ["C", 0.3386, 0.5035, 0.5831], ["C", 0.5059, 0.8394, 0.5829], ["C", 0.503, 0.3349, 0.5843], ["C", 0.6697, 0.6674, 0.5838], ["C", 0.839, 0.9994, 0.5835], ["C", 0.6702, 0.1678, 0.585], ["C", 0.8348, 0.5024, 0.5838], ["C", 0.0021, 0.8334, 0.5849], ["C", 0.9994, 0.3317, 0.5835], ["Si", 0.1666, 0.6661, 0.5429], ["Si", 0.3326, 0.9984, 0.5432], ["Si", 0.1682, 0.1679, 0.543], ["Si", 0.3344, 0.5004, 0.5422], ["Si", 0.5011, 0.8351, 0.5422], ["Si", 0.5005, 0.3338, 0.5428], ["Si", 0.6675, 0.6665, 0.5426], ["Si", 0.8343, 0.9998, 0.5425], ["Si", 0.6673, 0.1667, 0.5432], ["Si", 0.8334, 0.5005, 0.5427], ["Si", 0.0001, 0.833, 0.5432], ["Si", 0.9994, 0.3328, 0.5425], ["C", 0.1667, 0.5, 0.5289], ["C", 0.3333, 0.8333, 0.5289], ["C", 0.1667, 1.0, 0.5289], ["C", 0.3333, 0.3333, 0.5289], ["C", 0.5, 0.6667, 0.5289], ["C", 0.5, 0.1667, 0.5289], ["C", 0.6667, 0.5, 0.5289], ["C", 0.8333, 0.8333, 0.5289], ["C", 0.6667, 1.0, 0.5289], ["C", 0.8333, 0.3333, 0.5289], ["C", 0.0, 0.6667, 0.5289], ["C", 0.0, 0.1667, 0.5289], ["Si", 0.1667, 0.5, 0.4876], ["Si", 0.3333, 0.8333, 0.4876], ["Si", 0.1667, 1.0, 0.4876], ["Si", 0.3333, 0.3333, 0.4876], ["Si", 0.5, 0.6667, 0.4876], ["Si", 0.5, 0.1667, 0.4876], ["Si", 0.6667, 0.5, 0.4876], ["Si", 0.8333, 0.8333, 0.4876], ["Si", 0.6667, 1.0, 0.4876], ["Si", 0.8333, 0.3333, 0.4876], ["Si", 0.0, 0.6667, 0.4876], ["Si", 0.0, 0.1667, 0.4876], ["C", 0.1667, 0.6667, 0.4739], ["C", 0.3333, 0.0, 0.4739], ["C", 0.1667, 0.1667, 0.4739], ["C", 0.3333, 0.5, 0.4739], ["C", 0.5, 0.8333, 0.4739], ["C", 0.5, 0.3333, 0.4739], ["C", 0.6667, 0.6667, 0.4739], ["C", 0.8333, 0.0, 0.4739], ["C", 0.6667, 0.1667, 0.4739], ["C", 0.8333, 0.5, 0.4739], ["C", 0.0, 0.8333, 0.4739], ["C", 0.0, 0.3333, 0.4739], ["Si", 0.1667, 0.6667, 0.4327], ["Si", 0.3333, 0.0, 0.4327], ["Si", 0.1667, 0.1667, 0.4327], ["Si", 0.3333, 0.5, 0.4327], ["Si", 0.5, 0.8333, 0.4327], ["Si", 0.5, 0.3333, 0.4327], ["Si", 0.6667, 0.6667, 0.4327], ["Si", 0.8333, 0.0, 0.4327], ["Si", 0.6667, 0.1667, 0.4327], ["Si", 0.8333, 0.5, 0.4327], ["Si", 0.0, 0.8333, 0.4327], ["Si", 0.0, 0.3333, 0.4327], ["C", 1.0, 0.5, 0.4191], ["C", 0.1667, 0.8333, 0.4191], ["C", 0.0, 0.0, 0.4191], ["C", 0.1667, 0.3333, 0.4191], ["C", 0.3333, 0.6667, 0.4191], ["C", 0.3333, 0.1667, 0.4191], ["C", 0.5, 0.5, 0.4191], ["C", 0.6667, 0.8333, 0.4191], ["C", 0.5, 1.0, 0.4191], ["C", 0.6667, 0.3333, 0.4191], ["C", 0.8333, 0.6667, 0.4191], ["C", 0.8333, 0.1667, 0.4191], ["Si", 1.0, 0.5, 0.3779], ["Si", 0.1667, 0.8333, 0.3779], ["Si", 0.0, 0.0, 0.3779], ["Si", 0.1667, 0.3333, 0.3779], ["Si", 0.3333, 0.6667, 0.3779], ["Si", 0.3333, 0.1667, 0.3779], ["Si", 0.5, 0.5, 0.3779], ["Si", 0.6667, 0.8333, 0.3779], ["Si", 0.5, 1.0, 0.3779], ["Si", 0.6667, 0.3333, 0.3779], ["Si", 0.8333, 0.6667, 0.3779], ["Si", 0.8333, 0.1667, 0.3779], ["C", 0.1667, 0.6667, 0.3641], ["C", 0.3333, 0.0, 0.3641], ["C", 0.1667, 0.1667, 0.3641], ["C", 0.3333, 0.5, 0.3641], ["C", 0.5, 0.8333, 0.3641], ["C", 0.5, 0.3333, 0.3641], ["C", 0.6667, 0.6667, 0.3641], ["C", 0.8333, 0.0, 0.3641], ["C", 0.6667, 0.1667, 0.3641], ["C", 0.8333, 0.5, 0.3641], ["C", 0.0, 0.8333, 0.3641], ["C", 0.0, 0.3333, 0.3641], ["H", 0.1667, 0.6667, 0.3408], ["H", 0.3333, 0.0, 0.3408], ["H", 0.1667, 0.1667, 0.3408], ["H", 0.3333, 0.5, 0.3408], ["H", 0.5, 0.8333, 0.3408], ["H", 0.5, 0.3333, 0.3408], ["H", 0.6667, 0.6667, 0.3408], ["H", 0.8333, 0.0, 0.3408], ["H", 0.6667, 0.1667, 0.3408], ["H", 0.8333, 0.5, 0.3408], ["H", 0.0, 0.8333, 0.3408], ["H", 0.0, 0.3333, 0.3408], ["Si", 0.996, 0.5006, 0.9981], ["Si", 0.1598, 0.828, 0.9982], ["Si", 0.9947, 0.9967, 0.9997], ["Si", 0.168, 0.3344, 0.0004], ["Si", 0.3296, 0.6614, 0.9983], ["Si", 0.3245, 0.1639, 0.9985], ["Si", 0.497, 0.4966, 1.0], ["Si", 0.6619, 0.8386, 0.999], ["Si", 0.4895, 0.9929, 0.0005], ["Si", 0.6658, 0.3304, 0.9989], ["Si", 0.825, 0.6649, 0.9975], ["Si", 0.8333, 0.1663, 0.0086], ["C", 0.1644, 0.6643, 0.0126], ["C", 0.3261, 0.9977, 0.013], ["C", 0.1611, 0.1642, 0.0137], ["C", 0.333, 0.4993, 0.0141], ["C", 0.4941, 0.83, 0.0134], ["C", 0.4971, 0.329, 0.0126], ["C", 0.6623, 0.6688, 0.0124], ["C", 0.8304, 0.9981, 0.0148], ["C", 0.6625, 0.1623, 0.0134], ["C", 0.8294, 0.4998, 0.0126], ["C", 0.9943, 0.8293, 0.0124], ["C", 0.9992, 0.3351, 0.0135], ["Si", 0.1664, 0.6667, 0.054], ["Si", 0.3311, 0.999, 0.0543], ["Si", 0.1663, 0.1659, 0.0546], ["Si", 0.334, 0.5003, 0.0548], ["Si", 0.4981, 0.8315, 0.0545], ["Si", 0.4994, 0.3327, 0.0542], ["Si", 0.6656, 0.6671, 0.0541], ["Si", 0.833, 0.999, 0.0559], ["Si", 0.6654, 0.1659, 0.0556], ["Si", 0.8328, 0.5011, 0.054], ["Si", 0.9992, 0.8321, 0.054], ["Si", 0.0007, 0.3346, 0.0555], ["C", 0.1667, 0.5, 0.0685], ["C", 0.3333, 0.8333, 0.0685], ["C", 0.1667, 1.0, 0.0685], ["C", 0.3333, 0.3333, 0.0685], ["C", 0.5, 0.6667, 0.0685], ["C", 0.5, 0.1667, 0.0685], ["C", 0.6667, 0.5, 0.0685], ["C", 0.8333, 0.8333, 0.0685], ["C", 0.6667, 1.0, 0.0685], ["C", 0.8333, 0.3333, 0.0685], ["C", 0.0, 0.6667, 0.0685], ["C", 0.0, 0.1667, 0.0685], ["Si", 0.1667, 0.5, 0.1098], ["Si", 0.3333, 0.8333, 0.1098], ["Si", 0.1667, 1.0, 0.1098], ["Si", 0.3333, 0.3333, 0.1098], ["Si", 0.5, 0.6667, 0.1098], ["Si", 0.5, 0.1667, 0.1098], ["Si", 0.6667, 0.5, 0.1098], ["Si", 0.8333, 0.8333, 0.1098], ["Si", 0.6667, 1.0, 0.1098], ["Si", 0.8333, 0.3333, 0.1098], ["Si", 0.0, 0.6667, 0.1098], ["Si", 0.0, 0.1667, 0.1098], ["C", 0.1667, 0.6667, 0.1235], ["C", 0.3333, 0.0, 0.1235], ["C", 0.1667, 0.1667, 0.1235], ["C", 0.3333, 0.5, 0.1235], ["C", 0.5, 0.8333, 0.1235], ["C", 0.5, 0.3333, 0.1235], ["C", 0.6667, 0.6667, 0.1235], ["C", 0.8333, 0.0, 0.1235], ["C", 0.6667, 0.1667, 0.1235], ["C", 0.8333, 0.5, 0.1235], ["C", 0.0, 0.8333, 0.1235], ["C", 0.0, 0.3333, 0.1235], ["Si", 0.1667, 0.6667, 0.1647], ["Si", 0.3333, 0.0, 0.1647], ["Si", 0.1667, 0.1667, 0.1647], ["Si", 0.3333, 0.5, 0.1647], ["Si", 0.5, 0.8333, 0.1647], ["Si", 0.5, 0.3333, 0.1647], ["Si", 0.6667, 0.6667, 0.1647], ["Si", 0.8333, 0.0, 0.1647], ["Si", 0.6667, 0.1667, 0.1647], ["Si", 0.8333, 0.5, 0.1647], ["Si", 0.0, 0.8333, 0.1647], ["Si", 0.0, 0.3333, 0.1647], ["C", 1.0, 0.5, 0.1783], ["C", 0.1667, 0.8333, 0.1783], ["C", 0.0, 0.0, 0.1783], ["C", 0.1667, 0.3333, 0.1783], ["C", 0.3333, 0.6667, 0.1783], ["C", 0.3333, 0.1667, 0.1783], ["C", 0.5, 0.5, 0.1783], ["C", 0.6667, 0.8333, 0.1783], ["C", 0.5, 1.0, 0.1783], ["C", 0.6667, 0.3333, 0.1783], ["C", 0.8333, 0.6667, 0.1783], ["C", 0.8333, 0.1667, 0.1783], ["Si", 1.0, 0.5, 0.2196], ["Si", 0.1667, 0.8333, 0.2196], ["Si", 0.0, 0.0, 0.2196], ["Si", 0.1667, 0.3333, 0.2196], ["Si", 0.3333, 0.6667, 0.2196], ["Si", 0.3333, 0.1667, 0.2196], ["Si", 0.5, 0.5, 0.2196], ["Si", 0.6667, 0.8333, 0.2196], ["Si", 0.5, 1.0, 0.2196], ["Si", 0.6667, 0.3333, 0.2196], ["Si", 0.8333, 0.6667, 0.2196], ["Si", 0.8333, 0.1667, 0.2196], ["C", 0.1667, 0.6667, 0.2333], ["C", 0.3333, 0.0, 0.2333], ["C", 0.1667, 0.1667, 0.2333], ["C", 0.3333, 0.5, 0.2333], ["C", 0.5, 0.8333, 0.2333], ["C", 0.5, 0.3333, 0.2333], ["C", 0.6667, 0.6667, 0.2333], ["C", 0.8333, 0.0, 0.2333], ["C", 0.6667, 0.1667, 0.2333], ["C", 0.8333, 0.5, 0.2333], ["C", 0.0, 0.8333, 0.2333], ["C", 0.0, 0.3333, 0.2333], ["H", 0.1667, 0.6667, 0.2566], ["H", 0.3333, 0.0, 0.2566], ["H", 0.1667, 0.1667, 0.2566], ["H", 0.3333, 0.5, 0.2566], ["H", 0.5, 0.8333, 0.2566], ["H", 0.5, 0.3333, 0.2566], ["H", 0.6667, 0.6667, 0.2566], ["H", 0.8333, 0.0, 0.2566], ["H", 0.6667, 0.1667, 0.2566], ["H", 0.8333, 0.5, 0.2566], ["H", 0.0, 0.8333, 0.2566], ["H", 0.0, 0.3333, 0.2566], ["Dy", 0.7549, 0.0518, 0.8542], ["O", 0.8301, 0.6634, 0.6352], ["O", 0.5726, 0.5249, 0.7255], ["O", 0.1446, 0.7951, 0.6352], ["O", 0.2917, 0.0075, 0.8149], ["Dy", 0.8476, 0.9506, 0.6648], ["Dy", 0.0655, 0.6394, 0.9271], ["O", 0.8038, 0.6608, 0.9617], ["O", 0.043, 0.4868, 0.888], ["O", 0.9168, 0.2021, 0.93], ["O", 0.2829, 0.8097, 0.907], ["O", 0.7671, 0.253, 0.8754], ["Dy", 0.2413, 0.0828, 0.7749], ["O", 0.5095, 0.9715, 0.8501], ["O", 0.7554, 0.5091, 0.7699], ["Ga", 0.8855, 0.7709, 0.8276], ["Ga", 0.988, 0.5253, 0.7103], ["O", 0.8306, 0.2508, 0.7486], ["O", 0.9788, 0.9639, 0.9059], ["O", 0.5093, 0.5648, 0.7886], ["O", 0.5421, 0.1377, 0.9161], ["O", 0.9573, 0.8273, 0.6869], ["Ga", 0.3785, 0.5327, 0.9411], ["Ga", 0.566, 0.4628, 0.7629], ["O", 0.6105, 0.2828, 0.8301], ["Dy", 0.1832, 0.567, 0.6597], ["O", 0.2831, 0.7442, 0.7816], ["O", 0.3077, 0.0031, 0.6905], ["O", 0.1071, 0.4067, 0.7974], ["O", 0.3656, 0.685, 0.631], ["O", 0.3972, 0.3348, 0.6854], ["Dy", 0.6524, 0.4544, 0.9326], ["Dy", 0.3045, 0.5508, 0.7773], ["Dy", 0.8153, 0.292, 0.6615], ["O", 0.6593, 0.7456, 0.6836], ["Dy", 0.5236, 0.4316, 0.8246], ["O", 0.0582, 0.1272, 0.7662], ["Dy", 0.2029, 0.7692, 0.8267], ["O", 0.8513, 0.5831, 0.9079], ["O", 0.8424, 0.1475, 0.6336], ["Dy", 0.7804, 0.819, 0.9295], ["O", 0.0254, 0.5915, 0.7474], ["Dy", 0.2827, 0.8226, 0.7372], ["O", 0.6731, 0.9424, 0.8991], ["O", 0.2442, 0.4275, 0.736], ["Dy", 0.5088, 0.1589, 0.8722], ["O", 0.0426, 0.8123, 0.8511], ["O", 0.7701, 0.8483, 0.7465], ["Dy", 0.6246, 0.4581, 0.6699], ["Dy", 0.2132, 0.2225, 0.657], ["Dy", 0.6212, 0.1131, 0.7258], ["O", 0.4851, 0.9927, 0.9653], ["Dy", 0.8556, 0.9855, 0.7864], ["O", 0.8449, 0.5182, 0.6855], ["Dy", 0.4424, 0.7741, 0.8862], ["O", 0.9456, 0.8246, 0.7896], ["O", 0.7775, 0.0495, 0.7009], ["O", 0.6716, 0.3163, 0.9638], ["O", 0.3535, 0.1638, 0.6338], ["O", 0.1809, 0.347, 0.9656], ["Dy", 0.0145, 0.2288, 0.7287], ["O", 0.5309, 0.6513, 0.9146], ["Dy", 0.1117, 0.1687, 0.9351], ["Ga", 0.1303, 0.9714, 0.702], ["Dy", 0.526, 0.085, 0.804], ["O", 0.6681, 0.8342, 0.6318], ["Dy", 0.9114, 0.4285, 0.7835], ["O", 0.8699, 0.9387, 0.8349], ["Ga", 0.438, 0.0875, 0.6609], ["O", 0.0253, 0.0186, 0.6334], ["O", 0.6766, 0.878, 0.964], ["O", 0.0115, 0.3817, 0.692], ["Ga", 0.3908, 0.4685, 0.71], ["O", 0.078, 0.1139, 0.695], ["O", 0.9948, 0.4985, 0.9632], ["O", 0.503, 0.0045, 0.6348], ["O", 0.1731, 0.3677, 0.6326], ["O", 0.3173, 0.3652, 0.8481], ["O", 0.7352, 0.6012, 0.8388], ["O", 0.3019, 0.1551, 0.9628], ["Ga", 0.5152, 0.6805, 0.6535], ["O", 0.5604, 0.3909, 0.8846], ["Ga", 0.6578, 0.8468, 0.7165], ["O", 0.1565, 0.8227, 0.9625], ["Dy", 0.681, 0.0759, 0.9371], ["O", 0.4968, 0.4864, 0.9639], ["O", 0.3064, 0.6574, 0.8476], ["Dy", 0.8328, 0.4906, 0.8639], ["O", 0.6011, 0.2143, 0.6847], ["O", 0.733, 0.0816, 0.8061], ["O", 0.2733, 0.3893, 0.9127], ["O", 0.5106, 0.5156, 0.6339], ["O", 0.9817, 0.4815, 0.6331], ["Dy", 0.3288, 0.0002, 0.9348], ["Dy", 0.0764, 0.0271, 0.8656], ["O", 0.2859, 0.1373, 0.8916], ["Ga", 0.3678, 0.3439, 0.8856], ["O", 0.4354, 0.0455, 0.7566], ["Dy", 0.8868, 0.7227, 0.7477], ["O", 0.3711, 0.5848, 0.6827], ["O", 0.9999, 0.2058, 0.867], ["O", 0.1276, 0.9086, 0.7397], ["O", 0.503, 0.8675, 0.725], ["O", 0.6706, 0.3429, 0.6336], ["O", 0.3323, 0.651, 0.9626], ["Dy", 0.1385, 0.4326, 0.8453], ["O", 0.9746, 0.9925, 0.9647], ["Ga", 0.939, 0.2932, 0.8959], ["Ga", 0.9858, 0.707, 0.6617], ["O", 0.9926, 0.5394, 0.8273], ["O", 0.4406, 0.29, 0.7815], ["O", 0.1294, 0.6906, 0.6909]]}, "definitions": "The barrier for holes is the channel's valence edge less the insulator's, and that for electrons is the insulator's conduction edge less the channel's. By our own rule, the glass's valence edge passes over one filled level for every 20 anions, which in oxides usually puts it 0.2 to 0.7 eV under the highest, and with nitrogen can put it further. Its conduction edge passes over up to as many empty levels that are spread over fewer than ten atoms.", "run_times": ["r²SCAN and HSE06 on the channel's crystal in our DFT code (8 atoms): 8 s on 16 vCPUs (Intel Xeon).", "melt, quench and vibrations of the glass with PET-MAD, 6 runs (100 atoms): 1,215 to 1,821 s each on 4 vCPUs (AMD EPYC, Intel Xeon).", "r²SCAN relaxation of the glass in our DFT code, 6 runs (100 atoms): 254 to 564 s each on 16 vCPUs (AMD EPYC, Intel Xeon).", "levels of the glass in our DFT code, once with HSE06 and twice with dielectric-dependent PBE0, 6 runs (100 atoms): 234 to 419 s each on 16 vCPUs (AMD EPYC).", "melt and quench of the insulator on the channel with PET-MAD, 10 runs (280 atoms): 932 to 1,899 s each on 16 vCPUs (AMD EPYC).", "r²SCAN relaxation of the stack in our DFT code, 10 runs (376 atoms): 204 to 371 s each on 16 vCPUs (AMD EPYC)."]}